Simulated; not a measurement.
{"material": "amorphous SiO₂/largely crystalline HfO₂ with an oxide layer of 50% Cs and 50% Nb", "family": "dipole layers between amorphous silica and largely crystalline hafnia", "design": {"dopant": "Cs", "codopant": "Nb", "share": 50}, "added_cations_1e14_per_cm2": {"Cs": 3.63, "Nb": 3.63}, "method": "Learned potentials made this structure. NEP89 quenched the two films, and PET-MAD relaxed them, and then, with every mass set to 25 u, melted the middle of the stack at 5000 K, held it at 3200 K for 4.5 ps, cooled it to 1400 K in 9 ps and then to 100 K, and relaxed it. r²SCAN at 500 eV (PAW, Γ point, dipole correction) then relaxed it for up to 12 steps, towards 0.12 eV/Å. Atoms tagged 0 stayed where the potentials put them, and those tagged 2 moved as one body. The undoped stacks' and crystalline oxides' values were calculated beforehand in the DFT code, with the same PAW files. A threshold shift is the vacuum step of a blank, which is the same stack with a layer of HfO₂, less this stack's.", "check_against_measurements": "This method missed its check: for six elements, differences between mean shifts were 0.32 V off, where 0.25 was allowed and predicting no change gives 0.44. That supports a large change's direction, and not its size. The other quantities are unchecked. No measured shift was compared for Cs. No measured shift was compared for Nb.", "limits": "There is no silicon channel, gate metal or fixed charge, and the layer was put at the interface by hand. The potentials have no explicit long-range electrostatics. PET-MAD's energies favour large dipoles more than r²SCAN's do, so it probably exaggerates differences between layers. The slab's free faces can set its gap. The melt's height is fixed by an assumed volume for each oxide, which the added thickness mostly repeats.", "note": "This is one small glass. Its step scatters from glass to glass by 0.6 to 1.2 V, depending on the layer, so only the mean of many is a prediction. A state's shares are as the DFT code divides it among the atoms, and another division would give other shares.", "zero_of_the_shifts": "The blank only adds HfO₂ to HfO₂, which should shift nothing, yet its vacuum step lies 0.26 ± 0.05 V from that of the stack with no layer, for an unknown cause. So the zero of these shifts is unsure by about that much, and those from the blank were mostly more negative than the measured ones.", "threshold_shift_of_all_cells_V": {"mean": -1.12, "standard_error": 0.103, "cells": 126, "mean_from_the_stack_with_no_layer": -0.86}, "r2SCAN": {"vacuum_step_hafnia_less_silica_eV": 0.114, "slab_gap_eV": 3.115, "highest_filled_state_shares": {"O": 0.96, "Si": 0.0, "Hf": 0.04, "Cs": 0.0, "Nb": 0.0}, "lowest_empty_state_shares": {"O": 0.3, "Si": 0.01, "Hf": 0.02, "Cs": 0.0, "Nb": 0.66}, "threshold_shift_V": -2.5, "largest_force_left_eV_per_angstrom": 0.117, "dopants": {"Cs": {"effective_coordination_number": 6.48, "oxygen_bond_angstrom": 3.134, "share_of_its_oxygens_on_Si": 0.6, "share_of_its_oxygens_on_Hf": 0.4}, "Nb": {"effective_coordination_number": 4.4, "oxygen_bond_angstrom": 1.909, "share_of_its_oxygens_on_Si": 0.18, "share_of_its_oxygens_on_Hf": 0.59}}, "Si_O_Si_bridges": 44, "oxygens_on_one_Si": 8, "O_O_bonds": 0}, "structure_from_the_learned_potentials": {"cell_angstrom": [10.5, 10.5, 30.0], "elements": "O Si Si Si O O O Si O O O Si Si O Si O Si Si Si O Si O O Si O O O Si Si O O O O O Si O O Si O O Si O O O O Si O O Si O O O O Si O Si O O O Si Si O O Si O O O O O O O O Hf O O Hf O O O O Hf O O Hf Hf O Hf O O O Hf O Hf O O O O O Hf O Hf O O O Hf O O Hf O O Hf Hf O O Hf O O O O Hf Hf O O O O Hf O Hf O O Hf O O O Hf O O O Hf O Hf O O Hf Cs O O Cs O Cs Cs Nb O O Nb O Nb O O O O O Nb O", "tags": "11100011111001000110111001011001110001011000001100101011000001110010000121212211121221122211111221212111221211112122221122111122221211222222112111111111111111111111", "positions_angstrom": [[3.7, 3.918, 12.43], [4.59, 4.549, 11.247], [6.36, 7.444, 9.144], [1.159, 3.825, 5.96], [6.919, 7.622, 5.976], [6.469, 1.469, 6.197], [10.186, 3.985, 9.833], [9.399, 2.726, 10.535], [1.958, 10.061, 13.338], [7.326, 0.516, 11.34], [5.738, 8.291, 15.974], [8.874, 3.632, 6.285], [10.361, 4.846, 8.461], [9.316, 3.386, 14.938], [3.841, 4.795, 5.764], [1.033, 4.197, 7.547], [7.846, 0.888, 6.874], [7.089, 1.216, 9.848], [4.646, 9.976, 9.894], [4.77, 3.497, 5.365], [6.346, 6.046, 11.676], [9.98, 1.234, 10.054], [2.622, 1.638, 11.901], [8.081, 8.376, 6.859], [1.217, 0.791, 8.197], [6.188, 4.384, 11.578], [1.856, 8.238, 7.377], [3.666, 1.548, 15.779], [0.448, 0.068, 9.407], [8.982, 2.022, 6.579], [10.392, 9.069, 8.829], [4.656, 6.185, 11.352], [5.186, 1.683, 12.601], [6.904, 6.752, 12.935], [2.26, 1.358, 7.094], [3.602, 4.779, 7.363], [3.718, 9.927, 8.587], [2.379, 0.031, 11.85], [2.317, 4.683, 5.171], [7.827, 2.657, 10.051], [9.163, 2.404, 13.651], [7.567, 8.204, 8.419], [1.594, 2.268, 5.945], [10.159, 4.002, 5.334], [4.715, 6.122, 5.442], [6.066, 3.047, 6.248], [5.538, 8.628, 9.892], [5.493, 0.875, 9.715], [0.318, 7.854, 7.853], [0.245, 6.421, 8.627], [1.299, 10.104, 10.712], [8.157, 9.908, 6.318], [10.129, 1.106, 13.758], [4.162, 3.597, 8.305], [6.488, 0.764, 16.995], [6.625, 0.948, 12.781], [7.372, 3.883, 5.724], [3.384, 2.216, 7.906], [7.768, 0.681, 8.46], [3.17, 9.232, 7.211], [5.41, 7.195, 6.452], [4.059, 3.951, 9.855], [7.048, 6.522, 10.266], [3.73, 2.356, 12.841], [5.585, 6.609, 7.967], [2.811, 0.039, 6.318], [3.796, 9.908, 11.284], [9.612, 7.793, 6.732], [8.996, 4.578, 7.608], [4.389, 8.449, 6.52], [5.712, 3.369, 7.82], [4.434, 2.458, 16.84], [4.272, 10.34, 24.4], [9.786, 7.944, 17.625], [5.745, 10.341, 23.015], [1.763, 1.662, 18.764], [2.98, 8.597, 24.772], [8.265, 6.839, 22.821], [5.788, 0.073, 19.652], [6.85, 8.578, 21.264], [0.955, 0.357, 15.015], [8.268, 3.34, 22.822], [0.594, 10.34, 18.549], [4.272, 3.34, 24.403], [6.856, 5.093, 23.306], [1.646, 8.608, 21.227], [9.492, 3.319, 17.052], [5.74, 6.841, 23.013], [0.173, 1.59, 24.823], [0.173, 8.591, 24.825], [8.843, 2.816, 20.562], [0.337, 2.639, 20.151], [0.978, 4.452, 19.636], [9.436, 0.789, 20.771], [1.831, 5.317, 21.195], [3.019, 10.341, 22.814], [5.42, 8.589, 24.828], [2.74, 8.149, 18.511], [9.524, 3.34, 24.403], [4.288, 8.348, 20.748], [1.606, 5.095, 23.301], [1.944, 0.706, 20.63], [7.127, 6.759, 19.157], [2.813, 3.336, 19.579], [1.61, 1.592, 23.3], [0.488, 6.844, 23.01], [0.96, 6.451, 18.977], [6.86, 1.59, 23.308], [4.456, 1.724, 21.294], [9.45, 8.392, 20.273], [0.26, 9.87, 20.475], [5.854, 6.866, 20.66], [5.744, 3.341, 23.016], [6.22, 4.963, 21.27], [1.609, 8.593, 23.298], [0.493, 10.342, 23.009], [0.171, 5.092, 24.825], [5.418, 5.092, 24.829], [9.214, 5.197, 17.542], [4.503, 3.639, 20.838], [9.522, 6.841, 24.402], [8.27, 10.334, 22.822], [0.851, 3.312, 17.754], [8.455, 2.664, 18.622], [7.196, 1.677, 21.201], [7.641, 10.272, 20.583], [3.017, 3.343, 22.818], [9.527, 10.338, 24.402], [8.231, 5.093, 24.776], [8.233, 1.593, 24.777], [9.086, 6.612, 19.159], [2.977, 5.097, 24.772], [8.266, 10.152, 18.616], [4.203, 5.797, 19.988], [6.858, 8.591, 23.306], [3.013, 6.85, 22.816], [0.492, 3.343, 23.01], [2.981, 1.594, 24.771], [4.269, 6.842, 24.401], [5.421, 1.59, 24.828], [2.675, 7.086, 20.389], [9.985, 1.072, 16.464], [8.231, 8.59, 24.779], [3.864, 10.446, 20.775], [8.781, 6.553, 15.033], [3.27, 2.308, 14.384], [6.472, 10.076, 13.626], [4.821, 5.459, 17.099], [9.506, 4.883, 20.257], [3.782, 7.651, 13.8], [8.994, 8.628, 11.842], [6.29, 9.896, 15.579], [2.186, 1.205, 16.396], [3.615, 0.736, 18.729], [1.332, 7.742, 17.384], [7.592, 1.945, 13.594], [9.398, 9.907, 17.242], [9.498, 2.998, 12.133], [8.228, 9.526, 15.799], [5.611, 3.09, 19.206], [1.95, 6.608, 16.206], [4.46, 0.206, 15.385], [5.39, 1.469, 18.357], [0.715, 9.181, 15.994]]}, "structure_after_r2SCAN": {"cell_angstrom": [10.5, 10.5, 30.0], "elements": "O Si Si Si O O O Si O O O Si Si O Si O Si Si Si O Si O O Si O O O Si Si O O O O O Si O O Si O O Si O O O O Si O O Si O O O O Si O Si O O O Si Si O O Si O O O O O O O O Hf O O Hf O O O O Hf O O Hf Hf O Hf O O O Hf O Hf O O O O O Hf O Hf O O O Hf O O Hf O O Hf Hf O O Hf O O O O Hf Hf O O O O Hf O Hf O O Hf O O O Hf O O O Hf O Hf O O Hf Cs O O Cs O Cs Cs Nb O O Nb O Nb O O O O O Nb O", "tags": "11100011111001000110111001011001110001011000001100101011000001110010000121212211121221122211111221212111221211112122221122111122221211222222112111111111111111111111", "positions_angstrom": [[3.902, 3.693, 12.468], [4.687, 4.409, 11.263], [6.386, 7.41, 9.142], [1.159, 3.825, 5.96], [6.919, 7.622, 5.976], [6.469, 1.469, 6.197], [10.177, 3.969, 9.831], [9.436, 2.661, 10.521], [2.071, 9.728, 13.23], [7.424, 0.322, 11.24], [5.867, 7.762, 15.78], [8.874, 3.632, 6.285], [10.361, 4.846, 8.461], [9.564, 2.896, 14.861], [3.841, 4.795, 5.764], [1.033, 4.197, 7.547], [7.846, 0.888, 6.874], [7.12, 1.153, 9.862], [4.684, 9.933, 9.869], [4.77, 3.497, 5.365], [6.46, 5.899, 11.647], [9.998, 1.196, 10.007], [2.726, 1.47, 11.97], [8.081, 8.376, 6.859], [1.217, 0.791, 8.197], [6.299, 4.245, 11.47], [1.856, 8.238, 7.377], [3.883, 1.0, 15.655], [0.47, 0.042, 9.401], [8.982, 2.022, 6.579], [10.392, 9.069, 8.829], [4.755, 6.04, 11.429], [5.344, 1.425, 12.557], [7.128, 6.5, 12.904], [2.26, 1.358, 7.094], [3.602, 4.779, 7.363], [3.718, 9.927, 8.587], [2.451, -0.123, 11.818], [2.317, 4.683, 5.171], [7.853, 2.592, 10.094], [9.343, 1.996, 13.547], [7.567, 8.204, 8.419], [1.594, 2.268, 5.945], [10.159, 4.002, 5.334], [4.715, 6.122, 5.442], [6.066, 3.047, 6.248], [5.556, 8.58, 9.866], [5.516, 0.844, 9.723], [0.318, 7.854, 7.853], [0.245, 6.421, 8.627], [1.351, 10.067, 10.668], [8.157, 9.908, 6.318], [10.275, 0.678, 13.559], [4.162, 3.597, 8.305], [6.682, 0.106, 16.839], [6.758, 0.638, 12.723], [7.372, 3.883, 5.724], [3.384, 2.216, 7.906], [7.768, 0.681, 8.46], [3.17, 9.232, 7.211], [5.41, 7.195, 6.452], [4.053, 3.922, 9.862], [7.075, 6.461, 10.228], [3.912, 2.124, 12.862], [5.585, 6.609, 7.967], [2.811, 0.039, 6.318], [3.851, 9.779, 11.24], [9.612, 7.793, 6.732], [8.996, 4.578, 7.608], [4.389, 8.449, 6.52], [5.712, 3.369, 7.82], [4.643, 1.786, 16.813], [4.565, 9.539, 24.166], [10.007, 7.255, 17.405], [6.037, 9.54, 22.781], [2.022, 0.957, 18.579], [3.272, 7.797, 24.538], [8.558, 6.038, 22.586], [6.035, -0.749, 19.45], [7.117, 7.779, 21.037], [1.039, -0.148, 14.927], [8.561, 2.539, 22.588], [0.831, 9.575, 18.324], [4.565, 2.54, 24.168], [7.149, 4.292, 23.072], [1.905, 7.824, 20.989], [9.712, 2.668, 16.926], [6.032, 6.041, 22.778], [0.466, 0.789, 24.589], [0.466, 7.791, 24.591], [9.106, 2.053, 20.379], [0.596, 1.909, 19.929], [1.222, 3.73, 19.425], [9.701, 0.04, 20.539], [2.137, 4.539, 20.966], [3.312, 9.541, 22.58], [5.713, 7.788, 24.594], [3.002, 7.429, 18.304], [9.817, 2.539, 24.169], [4.555, 7.56, 20.542], [1.899, 4.294, 23.067], [2.191, -0.038, 20.433], [7.388, 5.991, 18.951], [3.065, 2.576, 19.362], [1.902, 0.792, 23.065], [0.781, 6.043, 22.776], [1.206, 5.741, 18.753], [7.152, 0.79, 23.074], [4.73, 0.949, 20.986], [9.653, 7.717, 20.042], [0.535, 9.135, 20.276], [6.112, 6.083, 20.449], [6.037, 2.541, 22.782], [6.478, 4.185, 21.052], [1.901, 7.792, 23.064], [0.786, 9.542, 22.775], [0.464, 4.291, 24.591], [5.71, 4.291, 24.594], [9.428, 4.55, 17.358], [4.74, 2.897, 20.644], [9.815, 6.04, 24.168], [8.563, 9.534, 22.588], [1.085, 2.632, 17.561], [8.67, 1.974, 18.453], [7.462, 0.885, 20.971], [7.909, 9.473, 20.368], [3.31, 2.542, 22.584], [9.82, 9.538, 24.168], [8.524, 4.292, 24.542], [8.526, 0.792, 24.543], [9.337, 5.883, 18.975], [3.27, 4.296, 24.538], [8.46, 9.461, 18.382], [4.475, 5.028, 19.726], [7.151, 7.79, 23.072], [3.306, 6.05, 22.582], [0.785, 2.542, 22.776], [3.274, 0.793, 24.537], [4.562, 6.042, 24.167], [5.714, 0.79, 24.594], [2.953, 6.319, 20.16], [10.134, 0.448, 16.326], [8.524, 7.79, 24.544], [4.12, 9.649, 20.542], [9.226, 5.87, 14.768], [3.552, 2.026, 14.419], [6.672, 9.703, 13.441], [5.198, 4.79, 16.845], [9.773, 4.159, 20.064], [3.729, 7.34, 13.818], [9.13, 8.469, 11.951], [6.492, 9.335, 15.387], [2.392, 0.592, 16.21], [3.844, -0.05, 18.529], [1.555, 7.118, 17.206], [7.753, 1.605, 13.534], [9.594, 9.188, 17.038], [9.622, 2.806, 12.121], [8.436, 8.886, 15.556], [5.892, 2.392, 19.038], [2.115, 6.013, 15.977], [4.67, -0.295, 15.13], [5.614, 0.749, 18.269], [0.912, 8.584, 15.762]]}, "run_times": ["melt and quench of 2 cells with the learned potential PET-MAD, 64 runs (164 atoms): 2,175 to 7,073 s each on 4 vCPUs (AMD EPYC, Intel Xeon).", "r²SCAN relaxation, 127 runs (164 atoms): 113 to 1,420 s each on 16 vCPUs (AMD EPYC, Intel Xeon).", "HSE06 single point, 4 runs (164 atoms): 481 to 994 s each on 16 vCPUs (AMD EPYC, Intel Xeon)."]}